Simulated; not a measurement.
{"formula": "La2Pt9Al", "space_group": "Cmmm", "property": "optical response and colour of a metal", "method": {"name": "r²SCAN", "program": "dft", "known_error": "In our tests on 21 metals, its reflectance near 633 nm missed the measured one by 4 percentage points in the median, but by 19 to 28 in copper, TiN and AuAl₂, and in an earlier test by 38 in VN."}, "notes": ["The spectrum is that of independent particles, without local fields or spin–orbit coupling. The free electrons' damping isn't calculated, but taken as 0.1 eV. The transitions between bands are smeared by 0.1 eV, and their lifetimes, which would smooth peaks and dips, are left out.", "A reflectance is a flat surface's at normal incidence, and the colour is that of its mirror reflection in daylight. They and ε are means over polarisations. The film is free-standing and has that mean ε, and the sunlight is AM1.5G. The sphere is far smaller than the wavelength, and a value for a range is a mean over photon energy.", "r²SCAN misplaces the f levels of La, so the transitions from or to them are unreliable.", "The lowest plasmon is taken as the first energy at which ε₁ rises through zero with an ε₂ under 2, or under 5 if that zero is sharp."], "structure": {"cell": {"a": 5.525, "b": 9.125, "c": 8.823}, "sites": [["La", "4k", 0, 0, 0.2363], ["Pt", "2b", 0.5, 0, 0], ["Pt", "4e", 0.25, 0.25, 0], ["Pt", "4f", 0.25, 0.25, 0.5], ["Pt", "8n", 0, 0.3376, 0.2555], ["Al", "2c", 0.5, 0, 0.5]], "relaxed_in": "r²SCAN", "starting_structure": "a guess, made by putting other elements into another crystal's structure, and relaxing or resizing it with learned potentials"}, "values": {"unscreened_plasma_energy_of_free_electrons_eV": 3.57, "least_unscreened_plasma_energy_over_polarisations_eV": 3.36, "polarisation_of_plasmon_and_onset": "along c", "lowest_plasmon_eV": null, "interband_onset_eV": null, "reflectance_percent": {"450 nm": 57, "550 nm": 62, "633 nm": 63, "650 nm": 63}, "permittivity_at_633_nm": {"ε1": -5.0, "ε2": 28}, "interband_ε2": {"0.5 eV": 67, "0.75 eV": 49, "1 eV": 43, "1.25 eV": 39, "1.5 eV": 35, "2 eV": 27, "3 eV": 14, "5 eV": 7.0}, "plasmonic_quality_−ε1/ε2_at_633_nm": 0.18, "colour_CIELAB": {"L*": 83, "a*": 0, "b*": 4, "C*": 4}, "sunlight_absorbed_by_an_opaque_piece_percent": 38, "daylight_through_a_10_nm_film_percent": 19, "width_of_hyperbolic_range_eV": 0.0, "absorption_of_a_small_sphere_in_water_um2_per_um3": {"400 to 700 nm": 14, "700 to 1350 nm": 3.9}, "mean_interband_ε2_from_800_to_2500_nm": 45}, "ground_state": {"method": "r²SCAN", "program": "dft", "energy_above_hull_meV_per_atom": 0, "magnetic_order": "none"}, "notes_on_the_results": {"notes": ["The free electrons' plasma energy is 3.57 eV (3.5 along a, 3.4 along b and 3.8 along c). The plasmon is given for light polarised along c, where the crystal conducts best. That polarisation's ε₁ first rises through zero at 0.95 eV, but with an ε₂ of 64 that is too damped to count as a plasmon. That polarisation has no plasmon up to 24 eV.", "For light polarised along c, the ε₂ of the transitions between bands is already over 1 at 0.3 eV, the lowest energy that is looked at, so no onset is given.", "At 633 nm, by axis, ε is −1.3 + 29i along a, 2.3 + 29i along b and −16 + 25i along c. Depending on the polarisation, it reflects 60% along a, 58% along b and 71% along c, a contrast of 13 points.", "The absorption of a small sphere of it in water has no strong, clear peak between 0.5 and 5 eV, but rises to 71 μm² per μm³ by 5 eV. The sphere's plasmon needs ε₁ near −3.5 and a small ε₂.", "From 6.44 eV to 8 eV, the highest that is looked at, ε₁ is negative for one polarisation and positive for another, and that is the widest of several such stretches. But to count as hyperbolic it has to be larger in size than ε₂ in both, and no such range is 0.05 eV wide. Within that stretch it comes nearest at 6.92 eV, where ε is −0.04 + 4.6i along a, −1.1 + 5.4i along b and 0.69 + 4.3i along c."]}, "run_times": {"this_property": ["r²SCAN single point with independent-particle optics (12 atoms, 288 k-points, 144-point k-mesh for the optics, 229 bands, k·p interpolation between the k-points): 3.4 min on 4 vCPUs (AMD EPYC)."]}}